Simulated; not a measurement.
{"formula": "Fe6Pd12Au", "space_group": "R-3", "property": "Mössbauer parameters", "of": {"nucleus": "57Fe"}, "method": {"name": "r²SCAN", "program": "dft", "known_error": ""}, "notes": ["The parameters are for atoms at rest. Velocities are for the γ ray of 14.41 keV. The splitting has the sign of eQVzz, for the excited level's tabulated quadrupole moment Q of +160 mb (Stone, IAEA, INDC(NDS)-0833, 2021).", "The isomer shift is against α-iron, at room temperature, from the density at the nucleus by a straight line that is fitted to the measured shifts of 37 sites. A negative field opposes the moment. The field's orbital and dipolar parts are left out. It isn't given as a value for a metal that is under two thirds Fe or has a platinum metal, since in our tests it was 8 to 20 T too small in FeNi, FePt and FeRh, so a small one can even have the wrong sign.", "Spin–orbit coupling is left out, which can move the gradients at and beside Au. In our tests it moved some heavy elements' by next to nothing, and Bi's in Bi₂Se₃ by over half.", "The gradients are those of the magnetic state, whose order, uneven filling of the orbitals or slight distortion can give a site a gradient or an asymmetry that the structure's symmetry forbids.", "The remaining notes are on the crystal's structure and ground state.", "r²SCAN puts the magnetic metals Cr, Fe and Co too low in energy beside many of their compounds, so one that has been made can seem unstable, most of all where that element is among its competing phases.", "r²SCAN can give a metal moments that are too large, or that the real one lacks, and can choose the wrong order."], "structure": {"cell": {"a": 11.917, "c": 6.674}, "sites": [["Fe", "18f", 0.0282, 0.2759, 0.3376], ["Pd", "18f", 0.0067, 0.1412, 0.6604], ["Pd", "18f", 0.0638, 0.5587, 0.6721], ["Au", "3a", 0, 0, 0]], "relaxed_in": "r²SCAN", "starting_structure": "a calculated one from the Alexandria database"}, "values": {"sites": {"Fe": {"isomer_shift_mm_per_s": 0.2, "quadrupole_splitting_mm_per_s": -0.28, "Vzz_1e21_V_per_m2": -1.6, "asymmetry": 0.65, "Vzz_axis": "at 44° to its shortest bond (to Pd)", "contact_hyperfine_field_T": null, "spin_moment_in_atomic_sphere_μB": 3.39}}}, "ground_state": {"method": "r²SCAN", "program": "dft", "energy_above_hull_meV_per_atom": 40, "magnetic_order": "ferromagnetic"}, "notes_on_the_results": {"notes": ["At Fe the calculation gives a contact hyperfine field of −14.8 T.", "By Löwdin's projections, Fe's d orbitals hold 6.45 electrons, and dxy + dx²−y² − (dxz + dyz)/2 − dz² is −0.10, with z along the axis of Vzz. These counts move charge from anions to cations, so they compare only between sites with like neighbours, and to about 0.03 electron. A positive imbalance makes Vzz more positive, but uneven p orbitals, which aren't counted, often outweigh it."]}, "run_times": {"this_property": ["r²SCAN single point with electric field gradients, 2 runs (19 atoms, spin-polarised): 70 s (392 k-points) and 3.9 min (756 k-points) on 16 vCPUs.", "r²SCAN single point (19 atoms, 392 k-points, spin-polarised): 2.3 min on 16 vCPUs (Intel Xeon).", "Together these used 1.9 vCPU-hours."]}}